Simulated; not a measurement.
{"formula": "La3Re2O9", "space_group": "P-1", "property": "electronic permittivity and Born charges", "method": {"name": "HSE06 perturbation theory, with the ions held, on the structure from r²SCAN", "program": "dft", "known_error": "In our tests of HSE06 on 19 crystals without moments, the electronic permittivity was typically 2% from the measured one, and at worst 35% too low."}, "notes": ["The indices and the reflectance, at normal incidence, hold well below the gap and above the vibrations, and the polarisability is by Clausius and Mossotti's relation. A single permittivity is a mean over directions, and the single index and the reflectance follow from the mean electronic permittivity. The principal indices are listed lowest first, and the birefringence is their spread.", "Tensors have x along a and y in the plane of a and b, and a Born tensor is that of the atom at its site's listed position, with a row for each direction of the field. An element's sites are numbered in the structure's order.", "The structure's stability wasn't tested in HSE06.", "The values leave out spin–orbit coupling."], "caution": "Some of these results are doubtful; see the notes after them.", "structure": {"cell": {"a": 5.674, "b": 6.87, "c": 11.158, "alpha": 77.57, "beta": 75.65, "gamma": 69.14}, "sites": [["La", "2i", 0.0043, 0.2229, 0.2691], ["La", "2i", 0.2244, 0.1632, 0.8824], ["La", "2i", 0.2819, 0.5944, 0.3811], ["Re", "2i", 0.3574, 0.1211, 0.5701], ["Re", "2i", 0.49, 0.6103, 0.9096], ["O", "2i", 0.068, 0.1145, 0.7099], ["O", "2i", 0.1175, 0.2518, 0.4608], ["O", "2i", 0.1476, 0.8103, 0.9356], ["O", "2i", 0.1806, 0.5098, 0.1884], ["O", "2i", 0.3029, 0.4152, 0.5904], ["O", "2i", 0.3602, 0.4797, 0.8162], ["O", "2i", 0.3723, 0.8221, 0.576], ["O", "2i", 0.3885, 0.1725, 0.0727], ["O", "2i", 0.416, 0.9402, 0.3144]], "relaxed_in": "r²SCAN", "starting_structure": "a measured one from the Crystallography Open Database"}, "values": {"electronic_permittivity": 5.11, "refractive_index": 2.26, "principal_refractive_indices": [2.195, 2.274, 2.315], "birefringence": 0.12, "reflectance_below_the_gap": 0.15, "electronic_polarisability_Å3_per_formula_unit": 26.9, "electronic_permittivity_tensor": [[4.96, -0.17, 0.09], [-0.17, 5.22, 0.15], [0.09, 0.15, 5.16]], "born_charges_e": [{"site": "La1", "mean": 4.58, "tensor": [[5.54, 0.35, 0.14], [0.07, 3.55, -0.9], [-0.06, -1.2, 4.65]]}, {"site": "La2", "mean": 4.62, "tensor": [[3.98, 0.23, 0.09], [0.29, 4.98, 0.94], [0.2, 0.47, 4.91]]}, {"site": "La3", "mean": 4.32, "tensor": [[4.41, -0.38, -0.04], [-0.07, 4.63, -0.51], [0.14, 0.35, 3.92]]}, {"site": "Re1", "mean": 4.87, "tensor": [[5.14, -0.03, 0.73], [-0.12, 4.97, -0.68], [0.71, -0.31, 4.49]]}, {"site": "Re2", "mean": 3.86, "tensor": [[5.42, 0.08, -0.2], [0.16, 4.38, 2.05], [-0.27, 2.33, 1.78]]}, {"site": "O1", "mean": -2.64, "tensor": [[-2.84, 0.03, 0.57], [0.49, -1.88, -0.54], [0.66, -0.05, -3.21]]}, {"site": "O2", "mean": -2.53, "tensor": [[-3.25, 0.78, -1.35], [1.32, -2.33, 1.33], [-0.4, 0.22, -2.01]]}, {"site": "O3", "mean": -2.47, "tensor": [[-2.89, 0.91, 0.32], [1.1, -3.08, -0.64], [-0.09, 0.04, -1.44]]}, {"site": "O4", "mean": -2.46, "tensor": [[-2.88, 0.31, 0.89], [0.13, -1.89, -0.63], [1.39, -1.06, -2.6]]}, {"site": "O5", "mean": -2.6, "tensor": [[-2.16, -0.15, -0.41], [-0.69, -3.9, 0.31], [-0.55, -0.36, -1.75]]}, {"site": "O6", "mean": -2.56, "tensor": [[-2.94, -0.74, -0.74], [-0.63, -2.28, -0.69], [-1.17, -1.2, -2.44]]}, {"site": "O7", "mean": -2.07, "tensor": [[-2.07, -0.56, 0.96], [-0.64, -2.34, 0.51], [0.71, 0.24, -1.81]]}, {"site": "O8", "mean": -2.43, "tensor": [[-2.69, -0.87, -0.2], [-1.03, -3.08, -0.52], [0.25, 0.09, -1.52]]}, {"site": "O9", "mean": -2.49, "tensor": [[-2.76, 0.03, -0.77], [-0.4, -1.73, -0.05], [-1.53, 0.44, -2.97]]}]}, "ground_state": {"method": "r²SCAN", "program": "dft", "energy_above_hull_meV_per_atom": 0, "magnetic_order": "none"}, "notes_on_the_results": {"notes": ["Where the gap without exact exchange is narrow or closed, as it is here, HSE06's electronic permittivity can be far off.", "The remaining notes are on the crystal's structure and ground state.", "In r²SCAN, a gap as narrow as this crystal's is often half the real one, or less."]}, "run_times": {"this_property": ["HSE06 single point (28 atoms, 24 k-points): 39 s on 16 vCPUs (AMD EPYC).", "HSE06 DFPT permittivity and Born charges with their ground state (28 atoms, 24 k-points, further k-points of its own for the field's response): 3.7 min on 32 vCPUs (AMD EPYC).", "Together these used 2.1 vCPU-hours."]}}